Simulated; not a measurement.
{"material": "amorphous SiO₂/largely crystalline HfO₂ with an oxide layer of 75% Ti and 25% Bi", "family": "dipole layers between amorphous silica and largely crystalline hafnia", "design": {"dopant": "Ti", "codopant": "Bi", "share": 25}, "added_cations_1e14_per_cm2": {"Bi": 1.81, "Ti": 5.44}, "method": "Learned potentials made this structure. NEP89 quenched the two films, and PET-MAD relaxed them, and then, with every mass set to 25 u, melted the middle of the stack at 5000 K, held it at 3200 K for 4.5 ps, cooled it to 1400 K in 9 ps and then to 100 K, and relaxed it. r²SCAN at 500 eV (PAW, Γ point, dipole correction) then relaxed it for up to 12 steps, towards 0.12 eV/Å. Atoms tagged 0 stayed where the potentials put them, and those tagged 2 moved as one body. The undoped stacks' and crystalline oxides' values were calculated beforehand in the DFT code, with the same PAW files. A threshold shift is the vacuum step of a blank, which is the same stack with a layer of HfO₂, less this stack's.", "check_against_measurements": "This method missed its check: for six elements, differences between mean shifts were 0.32 V off, where 0.25 was allowed and predicting no change gives 0.44. That supports a large change's direction, and not its size. The other quantities are unchecked. No measured shift was compared for Bi. Measured with Ti alone, in other stacks: about +0.25 V for 1 nm of its oxide (Maeng et al., Applied Physics Letters 96, 082905, 2010).", "limits": "There is no silicon channel, gate metal or fixed charge, and the layer was put at the interface by hand. The potentials have no explicit long-range electrostatics. PET-MAD's energies favour large dipoles more than r²SCAN's do, so it probably exaggerates differences between layers. The slab's free faces can set its gap. The melt's height is fixed by an assumed volume for each oxide, which the added thickness mostly repeats.", "note": "This is one small glass. Its step scatters from glass to glass by 0.6 to 1.2 V, depending on the layer, so only the mean of many is a prediction. A state's shares are as the DFT code divides it among the atoms, and another division would give other shares.", "zero_of_the_shifts": "The blank only adds HfO₂ to HfO₂, which should shift nothing, yet its vacuum step lies 0.26 ± 0.05 V from that of the stack with no layer, for an unknown cause. So the zero of these shifts is unsure by about that much, and those from the blank were mostly more negative than the measured ones.", "threshold_shift_of_all_cells_V": {"mean": -0.28, "standard_error": 0.057, "cells": 126, "mean_from_the_stack_with_no_layer": -0.018}, "r2SCAN": {"vacuum_step_hafnia_less_silica_eV": -0.697, "slab_gap_eV": 2.594, "highest_filled_state_shares": {"Si": 0.0, "O": 0.95, "Hf": 0.05, "Ti": 0.0, "Bi": 0.0}, "lowest_empty_state_shares": {"Si": 0.01, "O": 0.28, "Hf": 0.02, "Ti": 0.51, "Bi": 0.18}, "threshold_shift_V": -1.135, "largest_force_left_eV_per_angstrom": 0.081, "dopants": {"Bi": {"effective_coordination_number": 2.79, "oxygen_bond_angstrom": 2.125, "share_of_its_oxygens_on_Si": 0.5, "share_of_its_oxygens_on_Hf": 0.5}, "Ti": {"effective_coordination_number": 4.16, "oxygen_bond_angstrom": 1.86, "share_of_its_oxygens_on_Si": 0.58, "share_of_its_oxygens_on_Hf": 0.42}}, "Si_O_Si_bridges": 38, "oxygens_on_one_Si": 20, "O_O_bonds": 0}, "structure_from_the_learned_potentials": {"cell_angstrom": [10.5, 10.5, 29.0], "elements": "Si O O O O Si O Si O O O O O O O O Si O O O O Si Si O Si Si Si Si O O O O O O O O O Si O O O Si Si O O O Si O Si Si Si Si O O Si O O O O O O O Si Si O O Si Si O Si O O Hf O O O Hf O O Hf O Hf Hf Hf O O O Hf Hf Hf O O O O O O O O O O O Hf O Hf Hf O O O Hf Hf O Hf O Hf O O O O O Hf Hf O O O O O Hf O O O O Hf Hf O Hf O O O O O O O Hf Hf O O Ti Ti Ti O O O O O O O O Bi O O Bi O O Ti Ti O Ti", "tags": "11111001100110100000000001110111011111111100100110011011011010110000000121211111112121121212121212212222112111111121222221222111221221112222122211111111111111111111111", "positions_angstrom": [[1.767, 8.366, 12.649], [6.14, 5.937, 11.772], [7.339, 1.156, 11.169], [2.112, 7.057, 11.752], [1.98, 1.549, 11.307], [8.188, 0.898, 6.7], [1.486, 5.811, 5.051], [2.624, 0.136, 10.821], [9.529, 5.286, 13.053], [5.612, 6.841, 7.048], [10.018, 4.666, 8.311], [4.113, 5.484, 10.249], [1.174, 8.651, 16.93], [2.063, 1.444, 7.671], [8.634, 9.416, 10.347], [3.98, 1.221, 5.723], [5.26, 0.381, 6.293], [0.76, 6.857, 7.367], [5.217, 0.581, 7.894], [10.128, 4.132, 5.804], [8.543, 2.496, 7.027], [6.962, 6.324, 7.846], [1.515, 7.2, 5.96], [6.756, 0.891, 5.888], [4.861, 9.972, 9.002], [9.389, 3.775, 12.561], [0.418, 1.903, 11.016], [6.888, 2.665, 11.554], [9.312, 0.175, 5.726], [3.929, 1.142, 13.736], [9.317, 7.291, 14.73], [6.404, 5.652, 14.583], [3.102, 7.544, 6.174], [0.2, 8.671, 12.856], [4.105, 0.227, 10.217], [2.595, 9.612, 12.024], [6.217, 9.359, 9.609], [10.007, 4.365, 17.103], [1.629, 10.139, 9.665], [0.118, 1.764, 9.407], [6.524, 5.518, 9.173], [4.931, 7.222, 16.907], [1.259, 4.335, 5.765], [4.125, 8.691, 8.309], [1.51, 5.432, 9.71], [7.865, 5.227, 6.981], [2.407, 1.551, 6.041], [4.457, 7.778, 15.497], [10.126, 5.926, 14.423], [0.943, 5.465, 8.188], [9.067, 4.085, 7.06], [7.707, 9.175, 9.019], [8.163, 3.64, 11.522], [0.387, 9.993, 7.59], [8.507, 0.038, 11.518], [5.779, 3.458, 10.676], [1.448, 0.438, 5.345], [9.913, 0.842, 11.697], [6.713, 3.469, 16.087], [7.754, 7.709, 8.279], [0.213, 3.358, 11.693], [8.077, 10.421, 8.045], [5.675, 5.108, 10.468], [5.672, 4.624, 15.597], [0.643, 8.482, 5.408], [5.111, 9.277, 5.969], [0.287, 9.986, 5.967], [4.492, 8.036, 6.852], [2.027, 2.975, 5.307], [0.948, 0.635, 8.592], [1.867, 4.512, 7.268], [3.176, 3.853, 12.27], [8.442, 9.695, 22.41], [0.999, 4.235, 17.85], [4.561, 9.688, 23.896], [3.442, 2.584, 20.318], [9.826, 0.894, 19.861], [0.07, 10.31, 15.018], [5.872, 10.183, 15.83], [2.428, 9.702, 18.033], [3.366, 9.614, 20.131], [4.709, 7.999, 19.921], [0.607, 0.933, 23.507], [10.069, 9.766, 17.059], [7.327, 0.946, 22.127], [8.649, 6.538, 20.241], [3.848, 7.856, 18.015], [5.858, 0.941, 23.521], [7.644, 6.422, 18.557], [3.199, 6.179, 22.416], [5.902, 9.57, 19.349], [1.752, 9.681, 23.934], [6.789, 4.543, 18.604], [4.561, 6.182, 23.898], [3.447, 6.2, 20.177], [1.753, 6.178, 23.935], [3.474, 1.017, 18.296], [7.006, 6.194, 23.949], [1.756, 2.679, 23.934], [3.468, 4.293, 18.482], [4.611, 4.438, 21.933], [0.609, 7.931, 23.512], [4.607, 0.936, 21.935], [0.608, 4.431, 23.51], [2.218, 2.6, 18.683], [6.226, 2.602, 13.082], [4.564, 2.69, 23.89], [8.721, 0.548, 18.081], [4.481, 9.728, 14.547], [10.008, 8.022, 19.844], [1.029, 6.856, 19.158], [4.89, 0.97, 19.739], [1.096, 0.96, 17.29], [7.501, 2.684, 18.489], [9.854, 0.945, 21.923], [0.601, 9.776, 19.14], [9.858, 7.94, 21.928], [4.611, 7.93, 21.938], [9.811, 9.694, 23.881], [5.858, 4.441, 23.523], [8.444, 6.194, 22.416], [10.185, 4.754, 15.534], [7.329, 7.942, 22.13], [7.007, 2.692, 23.943], [7.004, 9.692, 23.94], [8.837, 8.322, 18.16], [4.983, 4.536, 19.836], [8.835, 9.671, 20.419], [2.08, 0.931, 22.119], [9.812, 6.189, 23.889], [8.537, 2.433, 20.16], [8.442, 2.695, 22.412], [3.197, 9.682, 22.417], [0.827, 2.148, 19.866], [7.016, 9.84, 17.486], [1.186, 6.232, 14.132], [9.856, 4.443, 21.927], [2.085, 7.929, 22.126], [7.329, 4.448, 22.132], [2.081, 4.43, 22.121], [2.544, 8.462, 14.1], [9.815, 2.691, 23.883], [5.86, 7.938, 23.525], [3.197, 2.682, 22.412], [4.423, 3.775, 14.921], [8.419, 9.562, 15.859], [4.277, 2.889, 13.333], [9.398, 9.059, 14.151], [5.555, 6.73, 13.317], [5.904, 2.698, 19.975], [5.481, 8.525, 13.235], [2.481, 6.162, 16.591], [8.221, 9.897, 12.987], [5.128, 5.604, 16.808], [9.154, 2.996, 17.218], [9.178, 5.575, 17.714], [9.156, 2.752, 13.797], [7.615, 1.925, 14.917], [6.24, 1.181, 18.025], [3.064, 10.25, 15.994], [1.698, 1.127, 15.242], [6.39, 7.761, 17.391], [3.881, 6.093, 13.576], [2.739, 6.756, 14.868], [2.231, 5.817, 18.357], [5.954, 6.439, 19.821], [2.588, 5.396, 11.174]]}, "structure_after_r2SCAN": {"cell_angstrom": [10.5, 10.5, 29.0], "elements": "Si O O O O Si O Si O O O O O O O O Si O O O O Si Si O Si Si Si Si O O O O O O O O O Si O O O Si Si O O O Si O Si Si Si Si O O Si O O O O O O O Si Si O O Si Si O Si O O Hf O O O Hf O O Hf O Hf Hf Hf O O O Hf Hf Hf O O O O O O O O O O O Hf O Hf Hf O O O Hf Hf O Hf O Hf O O O O O Hf Hf O O O O O Hf O O O O Hf Hf O Hf O O O O O O O Hf Hf O O Ti Ti Ti O O O O O O O O Bi O O Bi O O Ti Ti O Ti", "tags": "11111001100110100000000001110111011111111100100110011011011010110000000121211111112121121212121212212222112111111121222221222111221221112222122211111111111111111111111", "positions_angstrom": [[1.792, 8.366, 12.67], [6.181, 5.946, 11.761], [7.354, 1.169, 11.185], [2.137, 7.063, 11.766], [1.988, 1.558, 11.295], [8.188, 0.898, 6.7], [1.486, 5.811, 5.051], [2.62, 0.137, 10.822], [9.563, 5.298, 13.07], [5.612, 6.841, 7.048], [10.018, 4.666, 8.311], [4.132, 5.503, 10.252], [1.252, 8.634, 16.948], [2.063, 1.444, 7.671], [8.63, 9.422, 10.358], [3.98, 1.221, 5.723], [5.26, 0.381, 6.293], [0.76, 6.857, 7.367], [5.217, 0.581, 7.894], [10.128, 4.132, 5.804], [8.543, 2.496, 7.027], [6.962, 6.324, 7.846], [1.515, 7.2, 5.96], [6.756, 0.891, 5.888], [4.861, 9.972, 9.002], [9.401, 3.79, 12.574], [0.421, 1.908, 11.015], [6.898, 2.677, 11.584], [9.312, 0.175, 5.726], [3.945, 1.146, 13.768], [9.388, 7.282, 14.775], [6.442, 5.654, 14.576], [3.102, 7.544, 6.174], [0.225, 8.669, 12.888], [4.101, 0.221, 10.213], [2.591, 9.622, 12.029], [6.218, 9.359, 9.607], [10.039, 4.334, 17.112], [1.63, 10.139, 9.662], [0.118, 1.766, 9.403], [6.531, 5.508, 9.165], [4.969, 7.207, 16.936], [1.259, 4.335, 5.765], [4.125, 8.691, 8.309], [1.524, 5.443, 9.704], [7.865, 5.227, 6.981], [2.407, 1.551, 6.041], [4.484, 7.785, 15.537], [10.18, 5.914, 14.442], [0.943, 5.465, 8.188], [9.067, 4.085, 7.06], [7.711, 9.176, 9.027], [8.165, 3.662, 11.548], [0.387, 9.993, 7.59], [8.516, 0.043, 11.539], [5.795, 3.464, 10.688], [1.448, 0.438, 5.345], [9.928, 0.838, 11.698], [6.748, 3.475, 16.088], [7.754, 7.709, 8.279], [0.211, 3.359, 11.692], [8.077, 10.421, 8.045], [5.689, 5.112, 10.472], [5.713, 4.628, 15.592], [0.643, 8.482, 5.408], [5.111, 9.277, 5.969], [0.287, 9.986, 5.967], [4.492, 8.036, 6.852], [2.027, 2.975, 5.307], [0.948, 0.635, 8.592], [1.867, 4.512, 7.268], [3.206, 3.868, 12.265], [8.503, 9.654, 22.454], [1.024, 4.198, 17.87], [4.622, 9.647, 23.94], [3.508, 2.575, 20.352], [9.875, 0.85, 19.904], [0.099, 10.31, 15.058], [5.943, 10.173, 15.855], [2.478, 9.676, 18.095], [3.411, 9.568, 20.176], [4.747, 7.95, 19.964], [0.668, 0.892, 23.551], [10.116, 9.698, 17.093], [7.388, 0.905, 22.171], [8.706, 6.492, 20.27], [3.887, 7.819, 18.051], [5.92, 0.9, 23.564], [7.682, 6.387, 18.601], [3.26, 6.138, 22.46], [5.935, 9.534, 19.378], [1.813, 9.64, 23.978], [6.802, 4.51, 18.625], [4.622, 6.142, 23.942], [3.494, 6.162, 20.21], [1.815, 6.137, 23.979], [3.525, 0.99, 18.353], [7.068, 6.154, 23.992], [1.818, 2.639, 23.978], [3.505, 4.266, 18.508], [4.672, 4.398, 21.976], [0.67, 7.891, 23.555], [4.668, 0.895, 21.979], [0.67, 4.39, 23.554], [2.254, 2.565, 18.727], [6.231, 2.596, 13.103], [4.625, 2.65, 23.933], [8.779, 0.498, 18.111], [4.535, 9.728, 14.598], [10.051, 7.982, 19.896], [1.082, 6.833, 19.184], [4.945, 0.947, 19.787], [1.158, 0.936, 17.344], [7.544, 2.664, 18.538], [9.915, 0.904, 21.967], [0.646, 9.727, 19.169], [9.92, 7.899, 21.971], [4.673, 7.89, 21.982], [9.873, 9.654, 23.925], [5.919, 4.4, 23.566], [8.506, 6.154, 22.46], [10.242, 4.74, 15.551], [7.39, 7.902, 22.174], [7.068, 2.651, 23.986], [7.065, 9.651, 23.984], [8.891, 8.263, 18.197], [5.017, 4.494, 19.877], [8.885, 9.627, 20.452], [2.142, 0.89, 22.163], [9.874, 6.148, 23.933], [8.598, 2.394, 20.185], [8.504, 2.654, 22.456], [3.258, 9.641, 22.461], [0.888, 2.092, 19.916], [7.062, 9.813, 17.531], [1.238, 6.211, 14.131], [9.917, 4.402, 21.97], [2.146, 7.889, 22.17], [7.39, 4.407, 22.176], [2.142, 4.39, 22.165], [2.578, 8.46, 14.115], [9.876, 2.65, 23.927], [5.921, 7.897, 23.569], [3.258, 2.642, 22.456], [4.459, 3.784, 14.92], [8.466, 9.513, 15.888], [4.295, 2.887, 13.344], [9.426, 9.054, 14.183], [5.596, 6.742, 13.31], [5.965, 2.663, 20.02], [5.504, 8.54, 13.258], [2.521, 6.133, 16.599], [8.244, 9.907, 13.011], [5.161, 5.592, 16.809], [9.179, 2.96, 17.201], [9.196, 5.53, 17.731], [9.162, 2.769, 13.806], [7.681, 1.924, 14.982], [6.296, 1.154, 18.065], [3.136, 10.248, 16.047], [1.744, 1.103, 15.297], [6.427, 7.738, 17.422], [3.929, 6.11, 13.572], [2.781, 6.752, 14.887], [2.269, 5.783, 18.373], [6.003, 6.402, 19.873], [2.608, 5.4, 11.18]]}, "run_times": ["melt and quench of 2 cells with the learned potential PET-MAD, 64 runs (167 atoms): 2,158 to 6,281 s each on 4 vCPUs (AMD EPYC, Intel Xeon).", "r²SCAN relaxation, 128 runs (167 atoms): 103 to 1,185 s each on 16 vCPUs (AMD EPYC, Intel Xeon).", "HSE06 single point, 4 runs (167 atoms): 488 to 725 s each on 16 vCPUs (AMD EPYC, Intel Xeon)."]}